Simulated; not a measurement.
{"formula": "Cs3Be2Br8", "space_group": "R-3m", "property": "magnetic ground state among collinear orders", "method": {"name": "r²SCAN+rVV10", "program": "dft", "known_error": "On oxides and halides that come out as metals without a U in our tests, it told rightly whether a magnet has a net moment or is an antiferromagnet in 25 of 44, and gave moments to 32 of 38 that have no magnetic order. Its competing phases and elements may have used any of our builds. Put on one zero, their energies agreed within 0.13 meV per atom in nine of ten, but about one magnetic run in fifty ended in another state."}, "notes": ["The moments are spins alone, and a site's is that within a sphere whose radius is about 0.4 of its atom's shortest bond.", "A label such as Br1 counts that element's sites, in the structure's order.", "Without a U, r²SCAN+rVV10 can turn an insulating oxide or halide with moments into a metal.", "r²SCAN+rVV10 can give a metal moments that are too large, or that the real one lacks, and can choose the wrong order."], "caution": "Some of these results are doubtful; see the notes after them.", "structure": {"cell": {"a": 7.28, "c": 28.731}, "sites": [["Cs", "3a", 0, 0, 0], ["Cs", "6c", 0, 0, 0.2094], ["Be", "6c", 0, 0, 0.4108], ["Br", "6c", 0, 0, 0.3349], ["Br", "18h", 0.1623, 0.8377, 0.5632]], "relaxed_in": "r²SCAN+rVV10", "starting_structure": "a calculated one from the Alexandria database"}, "values": {"magnetic_order": "ferromagnetic", "kind_of_order_is_decided_in_this_method": false, "net_moment_μB_per_formula_unit": 0.98, "magnetisation_T": 0.026, "site_moments_μB": {"Br1": 0.09, "Br2": 0.06}, "spin_polarisation_at_fermi_level_percent": -82, "list_of_orders": [{"order": "parallel spins", "energy_meV_per_magnetic_atom": 0}, {"order": "no moments", "energy_meV_per_magnetic_atom": 2.6}]}, "ground_state": {"method": "r²SCAN+rVV10", "program": "dft", "energy_above_hull_meV_per_atom": 71}, "notes_on_the_results": {"notes": ["By their coarse meshes of k-points, the list's energies can be several meV off.", "The polarisation is averaged over about 0.1 eV, and is negative since it favours the minority spin.", "The magnetic order is undecided, since the lowest states are too close to rank with confidence. One of them has no moments, and the values are for another.", "This is the lowest state found from eight collinear starts. The list's distances and energies, per Br, are from rougher runs with fewer k-points, on the structure relaxed from parallel spins. With the full k-points, and relaxed only where that promised a gain, the best other state lies 2.5 meV per Br higher.", "The majority spin has a gap of 5.65 eV, with the Fermi level within 0.05 eV of its lower edge."]}}